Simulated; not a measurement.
{"formula": "Y3HfN4", "space_group": "Cmmm", "property": "phonon-limited electrical resistivity", "method": {"name": "Harmonic phonons and their coupling to the electrons by linear response in r²SCAN, without spin–orbit coupling, and then the Boltzmann equation, whose result our own script scales to the converged plasma energy", "program": "dft", "known_error": "In our tests it gave 0.35 to 1.6 times the measured resistivities of 37 compounds, and typically 0.85 times."}, "notes": ["The mesh of phonons stands for a supercell 12 Å wide. The electrons' smearing of 0.4 eV, with which the phonons were calculated, can hide a weak charge-density wave. For the sums over the Fermi surface, the phonons and their coupling were interpolated onto a much denser mesh.", "The resistivity that is given without an axis is the inverse of the conductivity's mean over directions, the mean free path is a mean too, and the plasma energy a root mean square.", "In our tests on 20 superconductors, λ in r²SCAN was typically 1.5 times the value inferred from experiment."], "caution": "Some of these results are doubtful; see the notes after them.", "values": {"resistivity_300K_microohm_cm": 15, "resistivity_by_axis_300K_microohm_cm": {"a": 15, "b": 16, "c": 15}, "resistivity_rise_300K_percent_per_K": 0.47, "resistivity_77K_microohm_cm": 1.0, "resistivity_of_8nm_wire_along_best_of_three_axes_300K_microohm_cm": 33, "current_weighted_mean_free_path_300K_nm": 13, "drude_lifetime_300K_fs": 13, "electronic_thermal_conductivity_by_wiedemann_franz_300K_W_per_m_K": 48, "plasma_energy_eV": 4.9, "plasma_energy_by_axis_eV": {"a": 5.0, "b": 4.8, "c": 5.0}, "root_mean_square_fermi_speed_1e6_m_per_s": 0.93, "states_of_both_spins_at_fermi_level_per_eV_per_atom": 0.15, "electron_phonon_coupling_lambda": 0.33, "transport_electron_phonon_coupling": 0.4, "phonon_energy_below_which_half_of_the_transport_coupling_lies_meV": 45, "phonon_energy_below_which_half_of_the_resistivity_at_77K_lies_meV": 17}, "structure": {"cell": {"a": 6.789, "b": 9.559, "c": 3.375}, "sites": [["Y", "2a", 0, 0, 0], ["Y", "4f", 0.25, 0.25, 0.5], ["Hf", "2b", 0.5, 0, 0], ["N", "4h", 0.2673, 0, 0.5], ["N", "4i", 0, 0.2606, 0]], "relaxed_in": "r²SCAN", "starting_structure": "a calculated one from the Alexandria database"}, "ground_state": {"method": "r²SCAN", "program": "dft", "energy_above_hull_meV_per_atom": 10, "magnetic_order": "none"}, "notes_on_the_results": {"notes": ["In μΩ cm, the resistivity is 1207 times the transport coupling, λ_tr, over the square of the plasma energy in eV, times 0.80 for how fully 300 K excites the phonons, and times 0.96 for the rest: the current favours the states that scatter least, and the bands change within kT of the Fermi level. The rise with temperature and the value at 77 K are by Ziman's formula, which at 77 K lay 10 to 80% above the full Boltzmann equation in our tests.", "The wire is a square one along b, the best of three directions at right angles, whose walls scatter every electron diffusely. Wires in other directions may differ: in our two tests on cubic metals, they gave up to 7% more in NiAl, and about twice as much in ReO₃.", "The mean free path isn't scaled to the converged plasma energy, and its convergence with the mesh for the Fermi surface wasn't checked. With an eighth of the points on the mesh for the Fermi surface, the resistivity comes out 2% lower, and the wire's differs by 1%. The full mesh's density of states is within 3% of the converged one. The phonons' own mesh wasn't refined. At q = (0, 0, 0.5), q = (0, 1, 0.5) and q = (0.5, 0.5, 0) in the reciprocal axes of the cell that is given, where a distortion would double the primitive cell, the phonons are merely interpolated, so an instability there could be missed."]}, "run_times": {"this_property": ["r²SCAN single point, 2 runs (8 atoms): 4 s (105 k-points) and 25 s (864 k-points) on 4 vCPUs (Intel Xeon).", "r²SCAN relaxation (8 atoms, 336 k-points, 4 steps): 19 s on 4 vCPUs (Intel Xeon 6975P-C).", "r²SCAN DFPT electron–phonon coupling with its ground state, Boltzmann resistivity and Eliashberg equations (8 atoms, 324 k-points, 12-point q-mesh, 6,144-point fine k- and q-mesh): 84 min on 60 vCPUs (Intel Xeon).", "Together these used 84 vCPU-hours."]}}